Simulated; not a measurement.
{"formula": "BaNiCrS3", "space_group": "Cmcm", "property": "magnetocrystalline anisotropy and orbital moments", "method": {"name": "r²SCAN with spin–orbit coupling, in the projected form, by second variation, summed by tetrahedra, without the spins' canting", "program": "dft", "known_error": "On 20 ferromagnetic metals in our tests, given their measured structures and orders, it had the measured easy direction for 16 and the anisotropy constant within a factor of two for 10, but another order can reverse its sign. r²SCAN has no unique form for spins that can tilt. On 60 random magnets with small cells, in the DFT code but with smearing, older PAW data and coarser k-meshes, the spin–orbit part in its multicollinear form, which we trust less, differed from the projected form's by a median of 21%, and had the other sign for 6."}, "notes": ["In the calculated order, spins are opposed in all of the Cr–Ni pairs at 3.06 Å and in none of the Cr–Cr pairs at 3.82 Å. The real crystal's pattern can be another.", "The anisotropy is for 0 K, and includes the dipolar energy. We haven't tested the orbital moments against measurements.", "An element's sites are numbered as they come in the structure.", "The remaining notes are on the crystal's structure and ground state.", "Without a U, r²SCAN can turn an insulating sulfide or selenide with moments into a metal, as r²SCAN did GaV₄S₈ in our tests, though most such metals had no gap in HSE06 either.", "r²SCAN can give a metal moments that are too large, or that the real one lacks, and can choose the wrong order."], "values": {"anisotropy_constant_MJ_per_m3": 0.2, "anisotropy_energy_meV_per_magnetic_atom": 0.075, "easy_axis": "b", "hard_axis": "a", "direction_is_clear_of_the_k_point_error": true, "spin_magnetisation_T": 0.19, "orbital_moments_μB": {"spins along b": {"Ni": 0.067, "Cr": -0.025, "S1": -0.001}, "spins along c": {"Ni": 0.076, "Cr": -0.019, "S1": -0.004}}}, "structure": {"cell": {"a": 3.816, "b": 13.242, "c": 9.472}, "sites": [["Ba", "4c", 0, 0.2527, 0.25], ["Ni", "4c", 0, 0.5269, 0.25], ["Cr", "4a", 0, 0, 0], ["S", "4c", 0, 0.938, 0.25], ["S", "8f", 0, 0.3814, 0.5525]], "relaxed_in": "r²SCAN", "starting_structure": "a calculated one from the Alexandria database"}, "ground_state": {"method": "r²SCAN", "program": "dft", "energy_above_hull_meV_per_atom": 73, "magnetic_order": "ferrimagnetic"}, "notes_on_the_results": {"notes": ["Spin–orbit coupling is added to the collinear state by second variation. In r²SCAN the spin moments within atomic spheres are Ni −0.89, Cr 3.05, S1 −0.10, S2 −0.10 μB. The magnetic atoms are taken to be those of Ni and Cr.", "The easiest direction is b. Spins along c cost 0.075 meV per magnetic atom more, and along a, the hardest, 0.132. The barrier between the first two is K = 0.201 MJ/m³, to within about 0.011 from the k-points and how they are summed.", "In meV per magnetic atom, the energy along c less that along b is made of +0.073 from spin–orbit coupling in second variation with smearing, −0.008 from removing the smearing and +0.010 from the dipolar fields between the atoms (without a sample's shape). Half the change in each element's spin–orbit energy is Ba +0.018, Ni +0.013, Cr +0.031, S +0.011. That splits what two elements cause together equally between them, and would add up to the first part if second order were exact.", "Orbital moments are means over a site's atoms, projected on orthogonalised (Löwdin) atomic orbitals, in second variation, and positive where parallel to the atom's spin.", "The anisotropy field 2|K|/M would be 2.59 T and the hardness 2.58, but no field, magnetic hardness or energy product is given as a value where μ₀M is under 0.2 T.", "The dipolar part is summed over the spin density of the run without spin–orbit coupling. It leaves out each atom's field on itself, taking an atom to be all the points that lie nearest to it.", "In its projected form, r²SCAN sees the spin density only along the direction that is being tested, so a tilt of the spins away from that direction has no exchange field. Symmetry lets the spins cant when they lie along some of these directions. The projected form leaves out the energy of that canting, which can exceed the whole anisotropy, and reverse its sign.", "The finest k-mesh has 1,536 points. The directions' energies are summed on it by tetrahedra, which have no smearing but converge more slowly with the k-mesh. The density, the spin and orbital moments and the elements' shares have a Gaussian smearing of 0.1 eV. The PAW data and the cutoff, of 528 eV, are the defaults of the DFT code."]}, "run_times": {"this_property": ["r²SCAN single point (12 atoms, 192 k-points, spin-polarised): 29 s on 4 vCPUs (Intel Xeon).", "NumPy and SciPy, dipolar sum over the spin density: 7 s on 4 vCPUs (Intel Xeon).", "r²SCAN single point with force-theorem magnetic anisotropy, continued from the converged state, 2 runs (12 atoms, 192 k-points, spin-polarised): 84 s and 4.3 min (1,536-point k-mesh for the non-self-consistent bands) on 4 vCPUs (Intel Xeon).", "Together these used 25 vCPU-minutes."]}}